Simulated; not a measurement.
{"formula": "InAs", "space_group": "F-43m", "property": "point defect", "of": {"defect": "Cl on As's site"}, "method": {"name": "r²SCAN+rVV10 supercell at one k-point, searched from several starting structures in PBEsol, corrected for its size, and set against HSE06's band edges, with the energies of the states that are stable or nearly so from a larger supercell of 128 atoms", "program": "VASP 6.6.1, with our DFT code for the band edges and the permittivity, and pydefect 0.10.1 for the correction", "known_error": "This sort of defect wasn't checked systematically, but donors' levels deeper than 0.1 eV were 0.4 eV from measured ones on average, and anion vacancies' 0.6 eV; formation energies were 0.5 eV off for Schottky and Frenkel pairs, nearly all in halides, and a like calculation of neutral oxygen vacancies was 0.8 eV off; those tests had no larger supercell. This method failed a later check on impurities in Ge, which was that check's only host with a gap under 1 eV. It missed 7 of 21 measured levels, and we allowed at most a fifth. With each missed one put at a band edge, it was off by 24% of the gap on average, and a guess of mid-gap by 23%. That leaves out 9 more, which it hadn't settled or hadn't been run for."}, "notes": ["Charges from +2 to −4 were calculated, in a supercell of 54 atoms whose images lie 12.9 Å apart. There, at one mean-value k-point, away from Γ, VASP relaxed 26 defect structures with PBEsol, and then, with r²SCAN+rVV10, the best at each charge that the defect held. A relaxation stops, often at its first step in the second functional, once it is predicted to gain under 4 meV more in the first or 8 meV in the second, and that gain is counted. One that runs out of steps may have up to 50 meV left. The size correction (after Kumagai and Oba) uses a static permittivity of 14.9, from our DFT code's perturbation theory with r²SCAN. That functional gives this crystal a direct gap of only 0.15 eV, so the permittivity is a rough one, from a coarse k-mesh that avoids the points of high symmetry.", "Cl₂ is taken as no richer than at 1000 K and 1 bar, and all else is at 0 K."], "caution": "Some of these results are doubtful; see the notes after them.", "values": {"host_band_gap_eV": 0.43, "stable_charges": [2, 1, 0], "transition_levels": [{"charges": "+2/+1", "above_valence_band_eV": 0.41, "below_conduction_band_eV": 0.01, "kind": "shallow donor"}, {"charges": "+1/0", "above_valence_band_eV": 0.42, "below_conduction_band_eV": 0.0, "kind": "shallow donor"}], "formation_energy_with_fermi_level_at_valence_band_top_eV": {"+2": 0.12, "+1": 0.53, "0": 0.95}, "formation_energy_with_fermi_level_in_mid_gap_eV": 0.54, "growth_for_these_energies": {"favours_the_defect": "most", "chemical_potentials_from_elements_at_0_K_eV": {"Cl": -2.02, "As": -0.72}, "in_equilibrium_with": ["elemental In", "solid In₇Cl₉ from the Materials Project"]}}, "structure": {"cell": {"a": 6.082}, "sites": [["In", "4a", 0, 0, 0], ["As", "4c", 0.25, 0.25, 0.25]], "relaxed_in": "r²SCAN+rVV10", "starting_structure": "a measured one from the Crystallography Open Database"}, "ground_state": {"method": "r²SCAN+rVV10", "program": "our DFT code", "energy_above_hull_meV_per_atom": 0, "magnetic_order": "none"}, "notes_on_the_results": {"notes": ["Aligned by the mean electrostatic potential, HSE06's valence-band top lies 0.14 eV below r²SCAN+rVV10's, and its conduction-band bottom 0.16 eV above r²SCAN+rVV10's, whose gap is 0.13 eV with the supercell's settings. Unless it is said below, a deep level stays put while those edges move, so its depth changes by that edge's shift.", "With r²SCAN+rVV10, VASP also relaxed the states that are stable or nearly so in a larger supercell, of 128 atoms whose images lie 17.2 Å apart, and corrected them likewise. That changed their energies by −0.01 eV at +2. The results include those changes, while the structures and any other state's energy are the first cell's. Counting from the valence-band top, the first cell alone gave (+2/+1) shallow, about 0.011 eV from the conduction-band bottom by a hydrogen-like model; (+1/0) shallow, under 0.01 eV from the conduction-band bottom by a hydrogen-like model.", "The level (+2/+1) is shallow: no deeper state of its electron was found by a search that began in PBEsol, and a hydrogen-like model with a calculated band mass of 0.046 free-electron masses binds it by roughly 0.011 eV. The level (+1/0) is shallow: no deeper state of its electron was found by a search that began in PBEsol, and a hydrogen-like model with a calculated band mass of 0.046 free-electron masses binds it by under 0.01 eV.", "At a charge of +2, it has 4 In at 2.78 to 3.03 Å, where As had 4 In at 2.63 Å.", "At a charge of −4 at least one starting structure didn't settle, or rearranged the whole cell, and is left out.", "With the Fermi level at the valence-band top, the formation energy is 3.29 eV at a charge of −1, 4.25 eV at −2, 6.29 eV at −3 and 8.04 eV at −4. By these runs those charges are never stable, and in a larger cell the defect may not keep them.", "With so narrow a gap in r²SCAN the bands are far from parabolic, so the band mass is rough, and so is a shallow level's depth. Only the nearest neighbours are listed, so longer bonds may be left out.", "The functionals r²SCAN+rVV10, HSE06 and DD-RSH-CAM agree that this defect can turn positive (a donor level), and that it is stable at a charge of +2, +1 and 0. A level counts here however deep it is, and needn't dope the crystal. Of the levels that can be compared, (+2/+1) differs most: r²SCAN+rVV10, HSE06 and DD-RSH-CAM make it shallow by the same hydrogen-like model, and differ by 3% of the gap. These results aren't independent: each hybrid starts from r²SCAN+rVV10's structures and spins and tries no other charge, and r²SCAN+rVV10 takes HSE06's band edges.", "The remaining notes are on the crystal's structure and ground state.", "In r²SCAN+rVV10, a gap as narrow as this crystal's is often half the real one, or less."]}, "run_times": {"this_property": ["Our DFT code, r²SCAN single point, 2 runs (2 atoms): 2 s (6×6×6 k-mesh) and 6 s (9×9×9 k-mesh) on 4 vCPUs (AMD EPYC 9R45).", "Our DFT code, r²SCAN single point with band energies, 4 runs (2 atoms, 7×7×7 k-mesh): from 3 s (bands at 2 k-points) to 5 s (bands at 4 k-points) on 4 vCPUs, summing to 16 s.", "Our DFT code, HSE06 single point with band energies, 2 runs (2 atoms, 7×7×7 k-mesh): 5 s (bands at 1 k-point) and 17 s (bands at 2 k-points) on 16 vCPUs (AMD EPYC).", "Our DFT code, r²SCAN DFPT permittivity and Born charges with their ground state (2 atoms, 5×5×5 k-mesh): 16 s on 4 vCPUs (Intel Xeon Platinum 8488C).", "Our DFT code, r²SCAN DFPT Γ-point phonons with their ground state (2 atoms, 5×5×5 k-mesh): 31 s on 4 vCPUs (Intel Xeon Platinum 8259CL).", "pydefect, finite-size charge corrections, 29 runs: 1 to 4 s each on 4 vCPUs, summing to 73 s.", "Its runs, timed or not, include those on the perfect crystal, and any on an element, but not those behind its hull of competing phases."]}}